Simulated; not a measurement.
{"formula": "Ag2GeS3", "space_group": "Cmc2_1", "property": "point defect", "of": {"defect": "P on S's site", "site": ["S", "4a", 0, 0.3592, 0.8348]}, "method": {"name": "r²SCAN supercell at one k-point, searched from several starting structures in PBEsol, corrected for its size, and set against HSE06's band edges", "program": "VASP 6.6.1, with our DFT code for the band edges and the permittivity, and pydefect 0.10.1 for the correction", "known_error": "Twenty-four acceptors' levels were 0.26 eV from measured ones on average, and mostly too deep; formation energies were 0.5 eV off for Schottky and Frenkel pairs, nearly all in halides, and a like calculation of neutral oxygen vacancies was 0.8 eV off."}, "notes": ["Only the nearest neighbours are listed, so longer bonds may be left out.", "The remaining notes are on the crystal's structure and ground state.", "r²SCAN puts Cu's and Ag's filled d levels too high, so such a compound's gap is typically 0.6 to 1.1 eV too narrow, and can close."], "caution": "Some of these results are doubtful; see the notes after them.", "structure": {"cell": {"a": 11.814, "b": 7.04, "c": 6.451}, "sites": [["Ag", "8b", 0.1549, 0.1475, 0], ["Ge", "4a", 0, 0.3407, 0.4713], ["S", "4a", 0, 0.3592, 0.8348], ["S", "8b", 0.1565, 0.1956, 0.3889]], "relaxed_in": "r²SCAN", "starting_structure": "a calculated one from the Materials Project"}, "values": {"host_band_gap_eV": 1.64, "stable_charges": [1, 0, -1], "further_charges_may_be_stable": true, "transition_levels": [{"charges": "+1/0", "above_valence_band_eV": null, "below_conduction_band_eV": null}, {"charges": "0/-1", "above_valence_band_eV": null, "below_conduction_band_eV": null}], "formation_energy_with_fermi_level_at_valence_band_top_eV": {"+1": 0.94, "0": null, "-1": 1.32}, "formation_energy_with_fermi_level_in_mid_gap_eV": 0.5, "growth_for_these_energies": {"favours_the_defect": "most", "chemical_potentials_from_elements_at_0_K_eV": {"P": -0.08, "S": -0.57}, "in_equilibrium_with": ["elemental Ag", "solid GeS₂ from the Materials Project", "solid Ag₃GeP₇ (structure by analogy)"]}, "unpaired_electrons": {"+1": 0, "0": 1, "-1": 0}}, "ground_state": {"method": "r²SCAN", "program": "our DFT code", "energy_above_hull_meV_per_atom": 5, "magnetic_order": "none"}, "notes_on_the_results": {"notes": ["Charges from +1 to −1 were calculated, in a supercell of 48 atoms whose images lie 9.5 Å apart. There, at one mean-value k-point, away from Γ, VASP relaxed ten defect structures with PBEsol, and then, with r²SCAN, the best at each charge that the defect held. A relaxation stops, often at its first step in the second functional, once it is predicted to gain under 4 meV more in the first or 8 meV in the second, and that gain is counted. One that runs out of steps may have up to 50 meV left. The size correction (after Kumagai and Oba) uses a static permittivity of 9.7 to 11.6 by axis. Of two sites it is on the one that is lowest at a charge of −1, by 0.64 eV in PBEsol. Its other charges were started only there, and on another site its levels may differ.", "Aligned by the mean electrostatic potential, HSE06's valence-band top lies 0.50 eV below r²SCAN's, and its conduction-band bottom 0.21 eV above r²SCAN's, whose gap is 0.93 eV with the supercell's settings. Unless it is said below, a deep level stays put while those edges move, so its depth changes by that edge's shift.", "At a charge of 0 the hole has a wide orbital made of the band's own states, so that hole's energy is counted from the valence-band top, and moves with it from r²SCAN to HSE06. It isn't clear whether one of its orbitals shifts with a band edge from r²SCAN to HSE06, which leaves its acceptor level (between 0.25 and 0.75 eV above the valence-band top) unsettled.", "At a charge of −1, it has 2 Ge at 2.29 Å and 2 Ag at 2.42 Å, where S had 2 Ge at 2.29 to 2.35 Å and 2 Ag at 2.59 Å. At a charge of 0, with one unpaired electron and 46% of the atoms' spin on one P and two Ag, it has 2 Ge at 2.32 to 2.35 Å and 2 Ag at 2.44 Å, where S had 2 Ge at 2.29 to 2.35 Å and 2 Ag at 2.59 Å. At a charge of +1, it has 1 S at 2.34 Å, 2 Ge at 2.35 to 2.43 Å and 2 Ag at 2.47 to 2.62 Å, where S had 2 Ge at 2.29 to 2.35 Å and 2 Ag at 2.59 Å, and lies 0.3 Å off the site, and one S atom has moved 1.1 Å towards the defect's site.", "At a charge of 0 the defect can capture an electron from the conduction-band bottom, which frees 1.38 eV. Its luminescence isn't settled, since its level (0/−1) turns on whether one of its orbitals moves with a band edge, which is in doubt, so these numbers are only for information. The atoms then move, by 2.0 amu^½ Å in mass-weighted distance, and give 0.15 eV to phonons, so the emission peaks at 1.24 eV. Of that relaxation, 0.07 eV is the correction for the cell's size, mostly for the ions' polarisation beyond it. The motion and its forces are only those within the cell. They relax too little within the cell for the phonons' energy to be told from noise, but by a classical estimate the band is 0.20 eV wide at half its height at 300 K. As it came, that energy is 28 meV, for a Huang–Rhys factor of 5.3, which is only for information. The two states' parabolas cross 2.6 eV up, which is the classical barrier to capture without light. Any error in HSE06's gap passes into these energies.", "These numbers aren't settled, and are only for information. With the Fermi level at the valence-band top, the formation energy came out at 1.07 eV at a charge of 0. Counted from the valence-band top, the runs put the level (+1/0) at 0.13 eV and the level (0/−1) at 0.25 eV.", "With the Fermi level less than 0.31 eV below the conduction-band bottom its energy is below zero, so it would form until it had pushed the Fermi level back.", "The remaining notes are on the crystal's structure and ground state.", "The crystal lies 5 meV per atom above another structure of this formula, one from our own calculations in space group Cc."]}, "run_times": {"this_property": ["Our DFT code, r²SCAN single point (12 atoms, 36 k-points): 9 s on 4 vCPUs (AMD EPYC).", "Our DFT code, HSE06 single point with band energies (12 atoms, 64 k-points, bands at 1 k-point): 72 s on 16 vCPUs (AMD EPYC).", "Our DFT code, r²SCAN single point with band energies (12 atoms, 105 k-points, bands at 4 k-points): 18 s on 4 vCPUs (AMD EPYC).", "Our DFT code, r²SCAN DFPT Γ-point phonons, permittivity and Born charges with their ground state (12 atoms, 96 k-points, further k-points of its own for the field's response): 1.7 min on 16 vCPUs (AMD EPYC).", "pydefect, finite-size charge corrections, 11 runs: 2 s each on 4 vCPUs (Intel Xeon), summing to 22 s.", "Its runs, timed or not, include those on the perfect crystal, and any on an element, but not those behind its hull of competing phases."]}}